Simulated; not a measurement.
{"formula": "AgPdCrO4", "space_group": "Imma", "property": "a calculation that gave no result", "of": {"calculation": "magnetocrystalline anisotropy", "settings": {"functional": "r2SCAN", "self-consistent": false}}, "method": {"name": "magnetocrystalline anisotropy, for the crystal as relaxed in r²SCAN+U (U = 1 eV on Cr)", "program": "dft"}, "notes": ["The remaining notes are on the crystal's structure and ground state.", "In our tests on oxides, the gap in r²SCAN with a U missed measured ones by 0.5 eV on average, and was about as often too wide as too narrow.", "r²SCAN+U can choose the wrong magnetic order, or give one to a crystal that really has none."], "structure": {"cell": {"a": 6.046, "b": 6.339, "c": 8.677}, "sites": [["Ag", "4e", 0, 0.25, 0.6401], ["Pd", "4a", 0, 0, 0], ["Cr", "4c", 0.25, 0.25, 0.25], ["O", "8h", 0, 0.0469, 0.2324], ["O", "8i", 0.2133, 0.25, 0.0203]], "relaxed_in": "r²SCAN+U (U = 1 eV on Cr)", "starting_structure": "a calculated one from the Alexandria database"}, "ground_state": {"method": "r²SCAN+U", "program": "dft", "energy_above_hull_meV_per_atom": 46, "magnetic_order": "antiferromagnetic"}, "notes_on_the_results": {"notes": ["The anisotropy is not settled, since the spins' response to spin–orbit coupling comes out unstable. An unstable response may be the method's fault, or the calculated collinear order may be no minimum."]}, "run_times": {"this_calculation": ["r²SCAN single point with force-theorem magnetic anisotropy, stopped by an error, 3 runs (28 atoms, 54 k-points, spin-polarised): 49 s to 1.9 min each on 16 vCPUs (AMD EPYC), summing to 3.7 min."]}}